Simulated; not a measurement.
{"formula": "K2GaI3", "space_group": "Immm", "property": "effective masses", "method": {"name": "r²SCAN+rVV10 without spin–orbit coupling or phonons, as the bare bands' conductivity masses, averaged over each edge's carriers at 300 K", "program": "The DFT code and BoltzTraP2 26.3.1", "known_error": "In our tests against HSE06 with spin–orbit coupling, r²SCAN's mean masses were 8% off for the electrons of 12 semiconductors and 13% off for the holes of nine, which were mostly too light."}, "notes": ["A carrier's mass is the harmonic mean over directions.", "The distance to the next band is the least at one k-point, among the states within 0.1 eV of the edge.", "Spin–orbit coupling on its heavy atoms can change the masses markedly.", "Values are capped at 50 mₑ. A heavier mass is only rough, and the interpolation's noise can make it far too light.", "Coordinates of k are in the reciprocal axes of the conventional cell.", "The remaining notes are on the crystal's structure and ground state.", "The gap of a halide in r²SCAN+rVV10 is typically 25 to 35% too narrow, by our tests."], "structure": {"cell": {"a": 4.84, "b": 6.85, "c": 14.573}, "sites": [["K", "4i", 0, 0, 0.3314], ["Ga", "2a", 0, 0, 0], ["I", "2d", 0.5, 0, 0.5], ["I", "4j", 0.5, 0, 0.1572]], "relaxed_in": "r²SCAN+rVV10", "starting_structure": "a calculated one from the Alexandria database"}, "values": {"electron_mass_mₑ": 0.43, "electron_masses_by_direction_mₑ": {"along b": 0.15, "along a": 2.4, "along c": 16}, "electron_density_of_states_mass_mₑ": 1.8, "effective_density_of_conduction_states_at_300_K_per_cm3": 5.8e+19, "conduction_bottom_at": "zone-boundary point k = (0.5, 0.5, 0)", "distance_to_the_next_conduction_band_eV": 0.23, "hole_mass_mₑ": 0.95, "hole_masses_by_direction_mₑ": {"along b": 0.36, "along a": 2.8, "along c": "over 50"}, "hole_density_of_states_mass_mₑ": 4.5, "effective_density_of_valence_states_at_300_K_per_cm3": 2.4e+20, "valence_top_at": "near k = (0.2, 0.5, 0.5)", "distance_to_the_next_valence_band_eV": 1.03}, "ground_state": {"method": "r²SCAN+rVV10", "program": "dft", "energy_above_hull_meV_per_atom": 76, "magnetic_order": "none"}, "notes_on_the_results": {"notes": ["Holes, whose edge lies at a point near k = (0.2, 0.5, 0.5): 0.36 mₑ along b, 2.79 along a and 110 along c, with a harmonic mean of 0.95. Their density-of-states mass, with all bands and valleys, is 4.51 mₑ. At the edge's own wavevector, the next band lies 1.18 eV lower. Among the states within 0.1 eV of the edge, that vertical distance falls to about 1.03 eV."]}, "run_times": {"this_property": ["r²SCAN+rVV10 single point with band energies, 2 runs (6 atoms, 48 k-points): 4 s (bands at 1 k-point) and 6 s (bands at 48 k-points) on 4 vCPUs (AMD EPYC).", "r²SCAN+rVV10 single point with band energies, 5 runs (6 atoms, 48 k-points): from 6 s (bands at 209 k-points) to 11 s (bands at 320 k-points) on 16 vCPUs, summing to 47 s.", "BoltzTraP2, band interpolation and Boltzmann transport (6 atoms, 3 bands, 743 irreducible k-points): 23 s on 4 vCPUs (AMD EPYC).", "Together these used 15 vCPU-minutes."]}}